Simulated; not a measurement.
{"formula": "LaGaO3", "space_group": "R-3c", "property": "pair of antisites", "of": {"defect": "Ga and La on each other's sites", "charge": 0}, "method": {"name": "r²SCAN supercell, relaxed in a fixed cell", "program": "dft", "known_error": "It wasn't checked against measurement; in seven tests a larger cell changed it by up to 0.34 eV, and may change it by more where the two atoms aren't neighbours or leave their sites."}, "notes": ["Two nearby atoms of unlike elements, from among Ga and La, were exchanged in a supercell of 80 atoms that repeats every 11.0 Å, and all atoms were relaxed in the fixed cell.", "Only the neutral defect was calculated, though in a crystal with a gap a charged one may cost less.", "The remaining notes are on the crystal's structure and ground state.", "The gap in r²SCAN is typically 20 to 30% too narrow, by our tests."], "values": {"energy_to_exchange_two_nearby_atoms_eV": 5.13}, "structure": {"cell": {"a": 5.531, "c": 13.351}, "sites": [["La", "6a", 0, 0, 0.25], ["Ga", "6b", 0, 0, 0], ["O", "18e", 0.4389, 0, 0.25]], "relaxed_in": "r²SCAN", "starting_structure": "a calculated one from the Materials Project"}, "ground_state": {"method": "r²SCAN", "program": "dft", "energy_above_hull_meV_per_atom": 0, "magnetic_order": "none"}, "notes_on_the_results": {"notes": ["The cheapest pair is Ga–La (3.34 Å), whose exchange takes 5.13 eV.", "The mean distance to the atoms that were nearest to each site goes from 1.98 to 2.35 Å with La on Ga's site and from 2.43 to 2.03 Å with Ga on La's site. The distances that shorten by 0.4 Å or more, to under 3.6 Å, are 1 Ga–Ga from 3.34 to 2.76 Å, 3 Ga–O from 2.76 to 2.15 Å, 3 La–O from 4.13 to 3.17 Å, 3 Ga–O from 4.16 to 3.56 Å, 3 O–O from 3.44 to 2.90 Å and 3 O–O from 4.20 to 3.22 Å. Besides, 1 Ga, 1 La and 3 O move by 0.6 to 0.7 Å.", "The crystal's gap in r²SCAN is 4.44 eV, and the swap leaves no level deep in it, and no free electrons or holes. Its filled levels lie up to about 0.2 eV above the valence band.", "A learned potential (PET-OMat) gave DFT its first guesses, and found no other low minimum by pushing the atoms around this pair, leaving aside any in which it goes back. Also relaxed: Ga–La (3.38 Å), 0.15 eV higher."]}, "run_times": {"this_property": ["The learned potential PET-OMat, relaxations of a supercell with an antisite pair (80 atoms, 2 defect positions): 82 s on 16 vCPUs (AMD EPYC).", "r²SCAN relaxation in a fixed cell, 4 runs (80 atoms, 9 k-points): from 2.9 min (5 steps) to 5.6 min (7 steps) on 16 vCPUs, summing to 17 min.", "r²SCAN single point, 8 runs (80 atoms): from 46 s to 2.6 min (both of those: 9 k-points, spin-polarised) on 16 vCPUs, summing to 12 min.", "r²SCAN single point, 2 runs (10 atoms): 3 s (72 k-points) and 4 s (128 k-points) on 4 vCPUs (Intel Xeon).", "Together these used 8.2 vCPU-hours.", "Its runs, timed or not, include those on the perfect crystal."]}}